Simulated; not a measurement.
{"material": "amorphous B₃₇Si₃₇Al₂₆ oxide", "nominal_atomic_percent": {"Al": 9.68, "B": 13.78, "O": 62.76, "Si": 13.78}, "how_its_cells_were_made": "The learned potential PET-MAD-S 1.6 cooled 6 melts of about 102 atoms (starting temperature 4100 to 4400 K) at 110 to 120 K/ps, with its pressure corrected to DFT's, to 45% of their starting temperature, and then to 300 K in a few ps. VASP, in r²SCAN+rVV10 without spin, then relaxed each glass's atoms and volume at 0 K. Springs kept the hot anions from pairing. So fast a quench leaves more disorder than a real glass has, and the composition may really crystallise or unmix.", "cell": "Number 6 of 6. One cell's values scatter about the glass's.", "atoms_in_the_cell": {"Al": 10, "B": 14, "O": 64, "Si": 14}, "structure": {"method": "A learned potential's quench, last relaxed in r²SCAN+rVV10 by our DFT code.", "cubic_cell_side_angstrom": 10.982, "positions_angstrom": {"Al": [[4.41, 4.91, 7.57], [2.06, 9.03, 9.65], [8.26, 8.44, 5.32], [3.32, 9.3, 0.99], [0.18, 8.17, 5.08], [0.05, 4.74, 4.53], [3.91, 4.32, 4.39], [6.82, 2.05, 10.05], [8.54, 0.42, 1.27], [5.4, 9.69, 5.26]], "B": [[7.41, 10.04, 3.3], [6.16, 4.55, 5.95], [0.19, 5.53, 9.7], [9.03, 2.72, 0.9], [10.37, 2.19, 5.19], [1.25, 1.12, 6.37], [6.5, 4.21, 3.61], [3.94, 4.69, 0.62], [3.5, 6.87, 8.32], [1.05, 7.92, 1.21], [7.76, 6.82, 7.74], [7.24, 4.53, 8.42], [9.54, 6.87, 3.37], [8.12, 0.13, 8.12]], "O": [[2.5, 0.18, 4.65], [10.27, 6.07, 10.59], [8.67, 7.83, 3.72], [10.87, 8.61, 1.07], [9.67, 0.99, 5.28], [6.33, 4.4, 7.31], [7.31, 4.49, 2.53], [0.66, 2.18, 5.82], [2.77, 5.92, 7.49], [9.9, 1.76, 1.45], [7.48, 10.05, 7.51], [9.98, 3.32, 4.62], [7.87, 2.01, 0.57], [0.96, 4.44, 10.05], [4.83, 4.96, 5.8], [2.96, 8.05, 8.62], [0.78, 0.86, 2.93], [9.61, 6.18, 2.2], [3.35, 10.22, 10.42], [5.48, 1.06, 10.69], [8.03, 7.14, 6.44], [5.38, 8.83, 6.77], [0.38, 9.42, 9.54], [9.44, 0.24, 7.76], [9.38, 3.97, 0.72], [4.81, 8.68, 3.97], [0.7, 10.9, 6.65], [8.09, 5.58, 8.32], [2.96, 5.29, 1.34], [3.5, 3.76, 10.68], [1.42, 2.55, 0.84], [2.66, 10.19, 2.25], [0.89, 4.59, 3.0], [2.62, 1.33, 6.76], [8.21, 0.06, 2.9], [6.99, 4.28, 4.93], [10.5, 6.57, 4.36], [2.07, 8.21, 0.29], [4.66, 8.36, 1.26], [6.73, 9.35, 2.35], [0.78, 4.95, 6.09], [4.21, 0.73, 8.49], [9.8, 9.27, 5.79], [5.63, 9.67, 9.37], [3.94, 3.3, 7.87], [2.99, 5.69, 3.92], [7.08, 3.65, 9.42], [6.11, 6.74, 2.57], [4.93, 0.41, 5.41], [0.79, 9.32, 3.96], [1.03, 7.59, 6.43], [7.54, 0.99, 8.93], [1.32, 7.07, 2.22], [9.13, 10.31, 0.08], [5.27, 4.96, 0.69], [4.68, 6.3, 8.62], [7.1, 7.7, 8.56], [0.34, 6.12, 8.49], [5.22, 3.97, 3.33], [7.18, 9.74, 4.69], [3.45, 2.69, 4.77], [7.68, 5.98, 0.47], [0.61, 0.11, 0.43], [2.03, 2.14, 9.27]], "Si": [[10.66, 9.82, 10.93], [2.04, 5.65, 2.63], [6.32, 9.03, 8.06], [0.54, 1.35, 1.43], [1.66, 10.54, 3.43], [3.23, 1.96, 8.2], [6.51, 5.56, 1.54], [4.74, 10.93, 9.8], [9.22, 5.6, 0.75], [3.57, 1.2, 5.25], [5.53, 8.25, 2.59], [10.08, 10.81, 6.35], [1.96, 3.26, 10.47], [1.16, 6.13, 7.07]]}}, "density": {"method": "The volume that VASP's r²SCAN+rVV10 gave after the learned potential's quench.", "known_error": "It was 4% from the measured density (root mean square) in 45 oxide glasses and dense films.", "g_per_cm3": 2.3}, "thermal_conductivity": {"method": "Calculated by the harmonic theory of Allen and Feldman, in r²SCAN+rVV10 without spin, by our plane-wave PAW DFT code. That relaxed the cell's atoms again at its volume, to 0.003 eV/Å, and found its force constants by perturbation theory, at 500 eV and Γ. They were interpolated to 4×4×4 wavevectors, with the long-ranged forces of the Born charges. A mode's diffusivity sums its couplings to the others by the heat flux, and we gave that sum's delta function a Gaussian's standard deviation of 1.7 meV, which is four spacings of the lower half of the modes. The modes have Bose–Einstein statistics, and the structure is frozen at every temperature. Anharmonicity, the long free paths of sound waves, any electrons' heat and a film's interfaces are left out.", "known_error": "It usually reads low, and it failed its check on films. For about 55 bulk oxide glasses at room temperature, it gave a median 0.8 of the measured value, and 0.65 to 1.1 for eight in ten. About a quarter of those were measured as diffusivities, which we multiplied by our own heat capacities. For 19 oxide and nitride films the median was 0.8 too, but that range was 0.5 to 1.6, and it predicted the changes between one laboratory's films no better than assuming none. In–Zn and In–Ga–Zn oxides read 0.45 to 0.75, and no oxide of Hf or Zr could be checked. Other temperatures are nearly unchecked, and the cold values can be much lower still, as Si₃N₄'s was at 100 K.", "at_300_k_w_per_m_k": 0.782, "along_x_y_and_z_at_300_k_w_per_m_k": [0.696, 0.894, 0.757], "by_temperature_w_per_m_k": {"100 K": 0.387, "150 K": 0.535, "200 K": 0.642, "250 K": 0.722, "300 K": 0.782, "400 K": 0.866, "500 K": 0.92, "600 K": 0.955}}, "dielectric_response": {"method": "Perturbation theory in r²SCAN+rVV10 by our DFT code, on a shifted 2×2×2 mesh, with the ions' part from the harmonic modes at Γ. One soft mode can dominate that part in a cell.", "known_error": "These weren't themselves checked against measurements. In 356 oxide cells both constants were a median 2% above those of a method in VASP, whose static constant erred by about 25% against measured oxides. That one was 1.6 to 1.8 times too high for five of nine films with much La or Zr, and only 0.4 to 0.6 of the four highest measured constants, those of Nb₂O₅, SrTa₂O₆, LaLuO₃ and a bismuth borate.", "electronic_dielectric_constant": 2.3, "static_dielectric_constant": 4.49, "mean_born_charges_e": {"Al": 2.69, "B": 2.19, "O": -1.6, "Si": 3.21}}, "run_times": ["r²SCAN+rVV10 relaxation, perturbation theory with a field and Allen–Feldman sums in our DFT code (102 atoms): 388 s on 16 vCPUs (AMD EPYC)."]}